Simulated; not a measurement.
{"formula": "La4SiTe2S", "space_group": "P2/m", "property": "plasma frequency and Fermi velocity", "method": {"name": "r²SCAN+rVV10", "program": "The DFT code and BoltzTraP2 26.3.1", "known_error": "In our tests on 28 metals, its plasma frequencies missed the measured ones by 13% in the median and were mostly too high, most of all in the magnets Fe and FeSn, at 1.7 and 2.6 times the measured."}, "notes": ["BoltzTraP2 interpolated the bands from 1688 irreducible k-points. The sums over the Fermi surface are at 300 K, without spin–orbit coupling. The plasma frequency is Drude's, unscreened. All electrons are taken to have one mean free path λ, which isn't calculated. Correlations that make electrons heavier are left out."], "structure": {"cell": {"a": 7.552, "b": 4.392, "c": 7.848, "beta": 108.98}, "sites": [["La", "2m", 0.2579, 0, 0.7805], ["La", "2n", 0.2401, 0.5, 0.2218], ["Si", "1a", 0, 0, 0], ["Te", "1f", 0, 0.5, 0.5], ["Te", "1g", 0.5, 0, 0.5], ["S", "1e", 0.5, 0.5, 0]], "relaxed_in": "r²SCAN+rVV10", "starting_structure": "a calculated one from the Alexandria database"}, "values": {"plasma_frequency_eV": 3.08, "rms_fermi_velocity_1e5_m_per_s": 5.04, "resistivity_times_mean_free_path_1e-16_ohm_m2": 27.5, "lowest_plasma_frequency_eV": 2.48, "highest_plasma_frequency_eV": 3.55, "resistivity_times_mean_free_path_along_best_axis_1e-16_ohm_m2": 21.4, "resistivity_times_mean_free_path_along_worst_axis_1e-16_ohm_m2": 40.3}, "ground_state": {"method": "r²SCAN+rVV10", "program": "dft", "energy_above_hull_meV_per_atom": 11, "magnetic_order": "none"}, "notes_on_the_results": {"notes": ["The plasma frequency is 3.55 eV at 2° from a, 3.10 along b and 2.48 at 2° from the normal to the ab plane, with a root mean square of 3.08. On their own k-mesh, these sums have 0.44 states per eV and atom at the Fermi level.", "The resistivity times λ is 21.4 × 10⁻¹⁶ Ω m² along a, 26.6 along b and 40.3 normal to the ab plane, with a harmonic mean of 27.5."]}, "run_times": {"this_property": ["r²SCAN+rVV10 single point with band energies, 7 runs (8 atoms, 200 k-points): from 11 s (bands at 95 k-points) to 44 s (bands at 1,688 k-points) on 16 vCPUs (AMD EPYC), summing to 2.4 min.", "BoltzTraP2, band interpolation and Boltzmann transport, 4 runs (8 atoms, 3 bands): from 2 s (95 irreducible k-points) to 12 s (1,688 irreducible k-points) on 4 vCPUs (AMD EPYC), summing to 19 s.", "Together these used 40 vCPU-minutes."]}}